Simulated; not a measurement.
{"formula": "YFeO3", "space_group": "Pnma", "property": "the band gap as a Kohn–Sham gap plus an explicit derivative discontinuity", "method": {"name": "the GLLB-SC potential, starting from the crystal as relaxed in r²SCAN+U (U = 2.5 eV on Fe)", "program": "GPAW 26.7.0", "run_in": "GLLB-SC", "in_general": "Kuisma and colleagues' potential (2010) models exact exchange, and jumps when an electron is added. It runs self-consistently on the ground state's structure, in any antiferromagnetic order, without spin–orbit coupling. Against measured gaps (Tran and Blaha's list, 2017), at measured cells, ours err by 0.35 eV without bias for 29 common s–p semiconductors. They average 0.8 eV too high for 19 wide-gap insulators, and 0.9 too low for four copper(I) compounds. GPAW gives the levels and the discontinuity, and our own scripts find the band edges. Any check in JDFTx uses pseudopotentials from an atomic solver of our own, since it can't read GPAW's files.", "caveats": ["GLLB-SC is erratic for antiferromagnets. In our tests Fe₂O₃'s gap lay 2.8 eV over the measured one, and those of MnO, Cr₂O₃, CoO and NiO 0.3 to 1.3 under."]}, "notes": ["GLLB-SC is erratic for antiferromagnets. In our tests Fe₂O₃'s gap lay 2.8 eV over the measured one, and those of MnO, Cr₂O₃, CoO and NiO 0.3 to 1.3 under. Where a second program found a gap too, that differed from GPAW's by up to 0.9 eV."], "structure": {"cell": {"a": 5.601, "b": 7.629, "c": 5.285}, "sites": [["Y", "4c", 0.0687, 0.25, 0.4811], ["Fe", "4a", 0, 0, 0], ["O", "4c", 0.459, 0.25, 0.6127], ["O", "8d", 0.1958, 0.558, 0.6929]], "relaxed_in": "r²SCAN+U (U = 2.5 eV on Fe)", "starting_structure": "a measured one from the Crystallography Open Database"}, "values": {"band_gap_in_GLLB-SC_in_eV": 5.39, "excess_of_the_least_direct_gap_over_the_band_gap_in_GLLB-SC_in_eV": 0}, "notes_on_the_results": {"notes": ["Band gap in GLLB-SC, by GPAW, on the structure and in the magnetic order that r²SCAN+U gave: 5.39 eV, direct, at the zone-boundary point k = (0, 0.5, 0.5). Here k is in the reciprocal axes of the conventional cell.", "The Kohn–Sham levels lie 4.60 eV apart, and the derivative discontinuity raises the empty ones by 0.78 eV.", "Band gap in r²SCAN+U itself, by our DFT code in the ground state: 2.69 eV, direct, at the zone-boundary point k = (0, 0.5, 0.5).", "Moments within atomic spheres in GLLB-SC: Fe 4.48 μB (r²SCAN+U has 3.94)."]}, "run_times": {"this_calculation": ["GPAW, GLLB-SC ground state and band-edge search (20 atoms, 36 k-points, spin-polarised): 12 min on 16 vCPUs (AMD EPYC)."]}}